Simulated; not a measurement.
{"formula": "SrCu2GeSe4", "space_group": "Ama2", "property": "band gap", "method": {"name": "HSE06, without phonons or spin–orbit coupling, but for the values that name the coupling", "program": "dft", "known_error": "In our tests on 80 compounds of Cu or Ag, HSE06 missed the measured gap by 0.35 eV on average, and was usually too narrow."}, "notes": ["HSE06's band edges were sought on its k-mesh, at points where the ground state's bands lie at or near their edges, and where its own levels pointed to a narrower gap. So a place that symmetry doesn't fix is usually taken from those bands, and is only rough.", "Coordinates of k are in the reciprocal axes of the conventional cell."], "values": {"band_gap_eV": 1.7, "gap_type": "indirect", "valence_top_at": "zone-boundary point k = (0, 1, 0)", "conduction_bottom_at": "near k = (0, 0, 0.65)", "least_direct_gap_eV": 1.85, "least_direct_gap_at": "near k = (0, 1, 0.26)", "band_gap_with_spin_orbit_eV": 1.7}, "structure": {"cell": {"a": 10.763, "b": 10.816, "c": 6.57}, "sites": [["Sr", "4a", 0, 0, 0], ["Cu", "8c", 0.1301, 0.2189, 0.4054], ["Ge", "4b", 0.25, 0.3536, 0.903], ["Se", "4b", 0.25, 0.0522, 0.2451], ["Se", "4b", 0.25, 0.3934, 0.2587], ["Se", "8c", 0.0765, 0.2471, 0.7589]], "relaxed_in": "r²SCAN", "starting_structure": "a calculated one from the Materials Project"}, "ground_state": {"method": "r²SCAN", "program": "dft", "energy_above_hull_meV_per_atom": 12, "band_gap_eV": 0.92, "magnetic_order": "none"}, "notes_on_the_results": {"notes": ["Spin–orbit coupling doesn't change the gap in r²SCAN on this structure, and so is taken not to change HSE06's."]}, "run_times": {"this_property": ["HSE06 single point with band energies (16 atoms, 63 k-points, bands at 3 k-points): 92 s on 16 vCPUs (AMD EPYC).", "r²SCAN+SOC single point with band energies (16 atoms, 48 k-points, with a search for the band edges over many further k-points): 1.9 min on 16 vCPUs (AMD EPYC).", "Together these used 55 vCPU-minutes.", "Of these, the runs added for a study of the band edges with spin–orbit coupling (methods run: r²SCAN+SOC) used 30 vCPU-minutes.", "A calculation may also rest on runs that weren't added for it."]}}